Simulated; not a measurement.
{"material": "amorphous Al₁O₁.₂₉N₀.₁₄ on Si₃Ge", "family": "amorphous insulators on silicon, germanium and other cubic channels", "design": {"channel": "Si3Ge", "host": "Al", "guest": "Al", "share": 0.1, "nitrogen": 0.1}, "what": "band alignment of amorphous Al₁O₁.₂₉N₀.₁₄ and Si₃Ge(001), as the mean of 10 stacks", "method": "A stack is periodic, with two abrupt interfaces on Si₃Ge(001), and has no native oxide, interlayer or hydrogen. No fixed charge is added. The insulator has just enough extra anions to take the electrons of the faces' cut bonds. The channel is an unstrained, ordered cell of eight atoms, and not a random alloy. The insulator was melted and quenched between the faces by the learned potential PET-MAD, with every mass set to 25 u, under restraints that keep the channel whole, its back bonds free of anions, the anions apart and the film unpolarised. Then r²SCAN relaxed it for up to about eight steps at one k-point, with the channel's inner planes held, and lined up the two sides by the potentials at their atoms. The insulator's edges are medians over 6 cells of the glass alone, which PET-MAD quenched and r²SCAN relaxed. They are from PBE0 with 1/ε∞ of exact exchange, in one snapshot of PET-MAD's zero-point and 300 K vibrations. The channel's edges are HSE06's at r²SCAN's lattice, with the valence edge raised as spin–orbit coupling raises r²SCAN's. The code is our DFT code, but for the channel's lattice and spin–orbit shift and the glass's ε∞, which are VASP's. VASP is version 6.6.1, in our patched build r9 for the channel, and our patched build r10 for the permittivity. Stacks and cells of the glass are tested by their structures, with limits of our own, and those that fail are left out of the means. A stack fails if no chain of bonds leads through its insulator, if it holds a molecule of N₂, or if it partly crystallised. A cell of the glass fails for either of the last two reasons, and also counts as partly crystallised if neighbouring cations' bond-order vectors q₆ overlap by over 0.5 on average. One with a bond between two anions is also run in r²SCAN on 2×2×2 k-points, and fails unless it has a gap of at least 0.5 eV there. Any that fail several tests are counted under only one. The method's own check against measurements was made without these tests. PET-MAD gives forces in two ways, as the gradient of its energy and by a quicker direct prediction, which needn't agree with it. The glass alone was quenched with the gradient. The stacks, and the glasses in the method's own check against measurements, were quenched with the direct forces. On average, the middles of the stacks' films are 90% as dense as the glass. In 2 of the 10 stacks that count, the potential bends inside the channel as if that had lost electrons to the film. The optical permittivity is from r²SCAN in VASP.", "check_against_measurements": {"summary": "This method failed its check, against internal photoemission from one group on 12 channels and photoemission from seven groups on silicon. Between channels, a change in the insulator's conduction edge over the channel's valence edge was 0.68 eV off (root mean square), where 0.5 was allowed and predicting no change gives 0.70. A change of insulator was 0.69 eV off for electrons, against 0.64, and 0.87 for holes, against 0.92. Without silica, both were about twice as far off as predicting no change. Against internal photoemission, the conduction edges of insulators other than silica lay 0.5 eV too low on silicon, on average, and 0.5 eV too high on germanium. Barriers for holes were 0.7 eV too high on average, and Al₂O₃'s and HfO₂'s on silicon 0.9 to 2.3 eV too high. Nine of the alloy channels weren't compared, SiGe among them. The channel's gap, which the barrier for electrons subtracts, is unchecked, as are the density, the permittivity and the bonds.", "properties": {}}, "caveats": ["The potential feels no long-range field, and it sets where the ions near the interface end up, and so the interface's dipole. Melting eight pairs again in r²SCAN moved their mean barriers by up to 0.7 eV, and the standard errors leave that out.", "A stack has a gap if r²SCAN gives it over 0.3 eV at its one k-point. The others are averaged in, and the mean is unsound if they are the majority.", "By our own rule, a cell is partly crystallised if its cations' strongest Bragg peak is over half a perfect crystal's. Glassy ones have 0.15 to 0.4 of it, and some lie between.", "The hybrid's gaps of these glasses can miss those of real films by about 2 eV either way. Silica's is 9.9 eV against a measured 8.9 (Afanas'ev and Stesmans, 2000)."], "against_photoemission": "This very pair wasn't compared. In the check's Al₂O₃ on Si, the insulator's conduction edge over the channel's valence edge is 1.37 eV below the median of 4 series of measurements (whose values span 0.6 eV), and the barrier for holes is 1.87 eV above the median of 6 series of measurements (whose values span 1.0 eV). Nitrogen moves the valence edge, and this design may miss by another amount.", "percent_of_stacks_with_a_gap": 80.0, "channel_gap_ev": 0.915, "values": {"electron_barrier_ev": null, "hole_barrier_ev": null, "insulator_gap_ev": 6.596, "density_g_cm3": 3.122, "optical_permittivity": 2.936}, "standard_errors_of_sampling": {"electron_barrier_ev": 0.234, "hole_barrier_ev": 0.242, "insulator_gap_ev": 0.047, "density_g_cm3": 0.044, "optical_permittivity": 0.029}, "standard_deviation_between_stacks_ev": 0.734, "with_the_glass_edges_from": {"r2scan": {"electron_barrier_ev": null, "hole_barrier_ev": null}, "hse06": {"electron_barrier_ev": null, "hole_barrier_ev": null}, "dielectric_dependent_pbe0_at_rest": {"electron_barrier_ev": null, "hole_barrier_ev": null}}, "tests_of_the_structures": {"stacks": {"calculated": 10, "passed": 10}, "cells_of_the_glass": {"calculated": 6, "passed": 6}}, "definitions": "The barrier for holes is the channel's valence edge less the insulator's, and that for electrons is the insulator's conduction edge less the channel's. By our own rule, the glass's valence edge passes over one filled level for every 20 anions, which in oxides usually puts it 0.2 to 0.7 eV under the highest, and with nitrogen can put it further. Its conduction edge passes over up to as many empty levels that are spread over fewer than ten atoms.", "notes_on_the_results": {"why_null": "On silicon, melts by this potential put the conduction edges of Al₂O₃, AlN and ZrO₂ 0.9 to 1.7 eV below those from internal photoemission. Si₃Ge wasn't compared, but its faces are mostly silicon, so its barriers are left null too where the cations are mostly Al or mostly Zr."}, "run_times": ["r²SCAN and HSE06 on the channel's crystal in our DFT code (8 atoms): 120 s on 16 vCPUs (Intel Xeon).", "melt and quench of the insulator on the channel with PET-MAD, 10 runs (244 atoms): 1,155 to 2,596 s each on 16 vCPUs (AMD EPYC).", "r²SCAN relaxation of the stack in our DFT code, 10 runs (244 atoms): 117 to 360 s each on 16 vCPUs (AMD EPYC, Intel Xeon).", "melt, quench and vibrations of the glass with PET-MAD, on its energy's gradient, 6 runs (124 atoms): 2,167 to 2,810 s each on 4 vCPUs (Intel Xeon).", "r²SCAN relaxation of the glass in our DFT code, 6 runs (124 atoms): 77 to 310 s each on 16 vCPUs (AMD EPYC).", "levels of the glass in our DFT code, once with HSE06 and twice with dielectric-dependent PBE0, 6 runs (124 atoms): 127 to 286 s each on 16 vCPUs (AMD EPYC, Intel Xeon)."]}